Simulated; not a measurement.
{"property": "migration barrier, by several methods", "host": "Si3N4", "host_structure": "β-phase", "defect": "interstitial Ta", "charge": 2, "unpaired_electrons": 3, "definition": "The highest point of the lowest path that was found on which the guest can travel without end in at least one direction, counted from the defect's lowest form (a form is a relaxed local minimum), at a fixed charge and spin. As for diffusion in equilibrium, the path needn't pass through that form, though a guest that starts there has to get out of it first. The guest may take a host atom's site while that atom stays beside it (within 3.3 Å for the lowest form, unless the path has a lower one, and about 4.3 Å on the way, or 0.3 Å more in the larger cell). It leaves out the energy to form the defect, and any trapping at others. That path is r²SCAN's, for travel along [0 0 1]. A rough first look in r²SCAN tried the charges +5, +4, +3 and +2. This one was taken as the lowest of those over part of the gap. It needn't be the stable one at a given Fermi level.", "in_every_method": "The structures are r²SCAN's, in fixed supercells on the host's r²SCAN lattice, and the other methods' values are at those. A method shares the doubts of those that it builds on. There is no zero-point, thermal or spin–orbit term, and the two functionals have no added dispersion term. The number of unpaired electrons is held. A charged cell has a uniform background, and no correction, which would nearly cancel in a barrier.", "check_against_measurements": "Only the two functionals were set against measurements of anything like this defect. The search can miss a lower form or path, which no later method would mend, and a measured barrier can include trapping or be along a harder direction.", "methods": [{"method": "r²SCAN", "program": "dft", "how": "Plane-wave PAW DFT, on the host's r²SCAN lattice, with the supercell fixed and all atoms free. Forms were relaxed from many starts and joined by climbing-image elastic bands, in r²SCAN at 420 eV, in 126 sites with one mean-value k-point. The search then went on from its low forms and hops in 280 sites with the Γ point. In all it took 140 relaxations and 76 bands in r²SCAN. r²SCAN's barrier is from single points on the deciding structures, at 520 eV with one mean-value k-point. Those runs were made earlier, and aren't among the times below.", "known_error": "It missed 10 loosely measured barriers of interstitials, most in nitrides, by 0.43 eV on average (at worst 1.15 too low).", "barrier_eV": 1.79}, {"method": "HSE06", "program": "dft", "how": "r²SCAN's value, plus the change from r²SCAN to HSE06 in self-consistent single points, in 126 sites at 520 eV with one mean-value k-point.", "known_error": "With its own structures it did about as well as r²SCAN on those.", "barrier_eV": 1.83}, {"method": "RPA+ on r²SCAN's orbitals", "program": "dft", "how": "r²SCAN's value, plus the change from r²SCAN to exact exchange with random-phase correlation and a local short-range correction, evaluated once on r²SCAN's orbitals. That is for the whole cell of 126 sites at 500 eV, without the cores' correlation, at the one k-point (½, ½, 0).", "known_error": "It wasn't checked on this sort of defect, and was no nearer than r²SCAN to other guests' measured barriers. Another k-point moved its change by up to 0.24 eV in a test with a small gap, and by 0.03 or less in four others.", "barrier_eV": 1.81, "each_run_with_its_scf": ["31.8 minutes on 32 vCPUs, with 32 GiB", "32.2 minutes on 32 vCPUs, with 32 GiB"]}, {"method": "RPA+ on HSE06's orbitals", "program": "dft", "how": "HSE06's value, plus the change from HSE06 to exact exchange with random-phase correlation and a local short-range correction, evaluated once on HSE06's orbitals. That is for the whole cell of 126 sites at 500 eV, without the cores' correlation, at the one k-point (½, ½, 0).", "known_error": "It wasn't checked on this sort of defect, and was no nearer than r²SCAN to other guests' measured barriers. Other k-points moved its change by up to 0.05 eV in five hops in Si and Ge.", "barrier_eV": 1.83, "each_run_with_its_scf": ["43.5 minutes on 32 vCPUs, with 43 GiB", "40.2 minutes on 32 vCPUs, with 43 GiB"]}, {"method": "CCSD(T) embedded in RPA+", "program": "dft", "how": "The value in RPA+ on HSE06's orbitals, plus the change when coupled cluster with singles, doubles and perturbative triples replaces it for a region around the defect, in the same cell and at the same k-point. It keeps about 8 to 11 virtual natural orbitals for each occupied one, with an MP2 correction for more. The rest of the crystal stays in RPA+.", "known_error": "It wasn't checked on this sort of defect, and was no nearer than r²SCAN to other guests' measured barriers. A larger region or more virtual orbitals moved it by up to 0.03 eV in five simple closed-shell hops.", "why_null": "It wasn't run, since a region of whole shells, with all the nearest neighbours of the atoms that change, would have over about 33 occupied orbitals, the limit that was set for these machines' memory.", "barrier_eV": null}], "structures": {"about": "r²SCAN's places in the smaller cell, in Å, of the atoms near the change, at the minimum and then at the saddle, where like atoms are paired by nearness. The saddle needn't lie beside the minimum, so the arrows needn't show a single hop, and an atom's periodic image may be nearer to the guest than the place that is shown.", "unit_cell_ang": [[7.605, 0.0, 0.0], [-3.803, 6.587, 0.0], [0.0, 0.0, 2.906]], "supercell_ang": [[0.0, 0.0, 8.717], [0.0, 13.173, 0.0], [-11.408, -6.587, 0.0]], "atoms": ["Ta 0.00 0.00 0.00 → -0.26 0.06 0.63", "N -0.96 2.06 0.71 → -1.02 2.19 0.72", "N -1.30 -1.86 0.71 → -1.31 -1.98 0.72", "N -2.26 0.19 -0.71 → -2.25 0.21 -0.67", "N 2.26 -0.20 0.71 → 2.19 -0.19 0.73", "N 1.30 1.86 -0.71 → 1.34 1.95 -0.72", "N 0.96 -2.06 -0.71 → 1.04 -2.23 -0.74", "N -2.43 0.21 2.19 → -2.26 0.20 2.11", "Si -2.49 1.16 0.76 → -2.55 1.24 0.73", "Si -0.24 2.74 -0.76 → -0.22 2.74 -0.76", "Si 2.25 1.58 0.76 → 2.22 1.58 0.74", "Si 0.24 -2.74 0.76 → 0.27 -2.79 0.72", "Si -2.25 -1.58 -0.76 → -2.22 -1.58 -0.75", "Si 2.49 -1.16 -0.76 → 2.42 -1.18 -0.75", "N 1.39 2.00 2.19 → 1.38 2.01 2.19", "Si -2.22 -1.51 2.19 → -2.22 -1.58 2.19", "N 1.03 -2.21 2.19 → 1.02 -2.21 2.17", "Si -0.20 2.68 2.19 → -0.21 2.73 2.20", "N -1.03 2.21 -2.20 → -1.02 2.20 -2.19", "N -1.39 -2.00 -2.20 → -1.36 -1.98 -2.19", "N 2.43 -0.21 -2.20 → 2.37 -0.21 -2.18"]}, "run_times": ["r²SCAN single point, in the DFT code, 2 runs (127 atoms): 15 to 17 s each on 16 vCPUs (AMD EPYC).", "HSE06 single point, in the DFT code, 2 runs (127 atoms): 99 to 161 s each on 16 vCPUs (AMD EPYC).", "RPA+ single point on r²SCAN's orbitals, in the DFT code, 2 runs (127 atoms): 1,908 to 1,932 s each on 32 vCPUs (AMD EPYC).", "RPA+ single point on HSE06's orbitals, in the DFT code, 2 runs (127 atoms): 2,414 to 2,608 s each on 32 vCPUs (AMD EPYC)."]}